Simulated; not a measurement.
{"formula": "Y3Ni2Cu4", "space_group": "C2/m", "property": "orbital make-up of the electronic states", "method": {"name": "r²SCAN, with Löwdin's projections of the states", "program": "our DFT code", "known_error": "In our tests on 61 crystals, our DFT code and VASP agreed within 0.05 eV on a centre and 1 point on a share nine times in ten, but another choice of orbitals often changes a share by 10 to 60% of itself, and typically moves a centre by 0.1 eV, or by 0.3 for an early metal's d and 0.7 for a metal's p."}, "notes": ["Our DFT code projects the states on free atoms' orbitals, made orthogonal by Löwdin's method, and our own script averages over energy, so counts and shares are approximate.", "A shell's centre is the mean energy of the middle 80% of its filled states, over all its element's atoms, and its marks are the means around their 10% and 90% points. Its count includes its share of the bonds, so a formally empty shell has one too.", "Energies are from the Fermi level, and states are counted down to −12 eV, or −17 for Y 4d. A shell may have gaps between its marks, so its centre is a mean and needn't be a level. Weight in a distant band can pull a mark far out, and the centre too.", "Densities of states are of both spins, and are converged to about 5%, except beside narrow peaks and in dips. Those at the Fermi level are averaged over about 0.1 eV, so beside a steep edge they take in its tail.", "The rest of the states lies in shells that aren't named, such as most elements' outer s, or in no orbital, as between the atoms. Most metals' empty p shells aren't projected on, so their neighbours' counts and shares take in part of that weight.", "The d shell of Y is wide enough to take in part of the neighbours' states, so its weight in the filled states and at the Fermi level can be too high."], "values": {"filled_shells": {"Y 4d": {"electrons_per_atom": 2.2, "centre_eV": -2.44, "lower_mark_eV": -4.6, "upper_mark_eV": -0.3}, "Ni 3d": {"electrons_per_atom": 8.9, "centre_eV": -1.65, "lower_mark_eV": -3.1, "upper_mark_eV": -0.9}, "Cu 3d": {"electrons_per_atom": 9.7, "centre_eV": -3.32, "lower_mark_eV": -4.0, "upper_mark_eV": -2.2}}, "states_at_the_fermi_level_per_eV_per_atom": 0.69, "mean_states_per_eV_per_atom_in_ranges_from_the_fermi_level": {"−1.5 to 0 eV": 1.03, "−0.3 to 0 eV": 0.63, "0 to 0.3 eV": 0.61, "0 to 1.5 eV": 0.76}, "shares_at_the_fermi_level_percent": {"Y 4d": 47, "Ni 3d": 15, "Cu 3d": 6, "the rest": 32}, "states_at_the_fermi_level_per_eV_per_atom_of_its_element": {"Y 4d": 0.97, "Ni 3d": 0.47, "Cu 3d": 0.096}}, "structure": {"cell": {"a": 10.256, "b": 4.093, "c": 8.007, "beta": 107.88}, "sites": [["Y", "2a", 0, 0, 0], ["Y", "4i", 0.3281, 0, 0.3403], ["Ni", "4i", 0.3939, 0, 0.7261], ["Cu", "4i", 0.0498, 0, 0.3833], ["Cu", "4i", 0.2796, 0, 0.9425]], "relaxed_in": "r²SCAN", "starting_structure": "a calculated one from the Alexandria database"}, "ground_state": {"method": "r²SCAN", "program": "our DFT code", "energy_above_hull_meV_per_atom": 26, "magnetic_order": "none"}, "notes_on_the_results": {"notes": ["Within 1.5 eV of the Fermi level the density of states, per eV and atom and averaged over about 0.1 eV, is highest (3.28) at −1.40 eV. It stays above half of that from −1.83 to −1.27 eV, which reaches beyond those 1.5 eV. Within 1.5 eV of the Fermi level it is lowest (0.45) at −0.45 eV."]}, "run_times": {"this_property": ["Our DFT code, r²SCAN single point with density of states (9 atoms, 500 k-points, 2,601-point k-mesh for the density of states): 53 s on 16 vCPUs (AMD EPYC)."]}}